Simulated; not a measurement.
{"formula": "BaMg2Zr2O7", "space_group": "I4/mmm", "property": "effective masses", "method": {"name": "r²SCAN without spin–orbit coupling or phonons, as the bare bands' conductivity masses, averaged over each edge's carriers at 300 K", "program": "The DFT code and BoltzTraP2 26.3.1", "known_error": "In our tests against HSE06 with spin–orbit coupling, r²SCAN's mean masses were 8% off for the electrons of 12 semiconductors and 13% off for the holes of nine, which were mostly too light."}, "notes": ["A carrier's mass is the harmonic mean over directions.", "The distance to the next band is the least at one k-point, among the states within 0.1 eV of the edge.", "Values are capped at 50 mₑ. A heavier mass is only rough, and the interpolation's noise can make it far too light.", "Coordinates of k are in the reciprocal axes of the conventional cell.", "The remaining notes are on the crystal's structure and ground state.", "The gap in r²SCAN is typically 20 to 30% too narrow, by our tests."], "values": {"electron_mass_mₑ": 0.59, "electron_masses_by_direction_mₑ": {"in the ab plane": 0.4, "along c": 9.6}, "electron_density_of_states_mass_mₑ": 1.0, "effective_density_of_conduction_states_at_300_K_per_cm3": 2.6e+19, "conduction_bottom_at": "Γ", "distance_to_the_next_conduction_band_eV": 0.02, "hole_mass_mₑ": 1.8, "hole_masses_by_direction_mₑ": {"in the ab plane": 1.2, "along c": "over 50"}, "hole_density_of_states_mass_mₑ": 4.2, "effective_density_of_valence_states_at_300_K_per_cm3": 2.1e+20, "valence_top_at": "zone-boundary point k = (0.5, 0.5, 0)", "distance_to_the_next_valence_band_eV": 0.0}, "structure": {"cell": {"a": 4.188, "c": 17.601}, "sites": [["Ba", "2a", 0, 0, 0], ["Mg", "4d", 0, 0.5, 0.25], ["Zr", "4e", 0, 0, 0.382], ["O", "2b", 0, 0, 0.5], ["O", "4e", 0, 0, 0.2624], ["O", "8g", 0, 0.5, 0.1228]], "relaxed_in": "r²SCAN", "starting_structure": "a calculated one from the Alexandria database"}, "ground_state": {"method": "r²SCAN", "program": "dft", "energy_above_hull_meV_per_atom": 68, "magnetic_order": "none"}, "notes_on_the_results": {"notes": ["Holes, whose edge lies at the zone-boundary point k = (0.5, 0.5, 0): 1.22 mₑ in the ab plane and 4200 along c, with a harmonic mean of 1.83. Their density-of-states mass, with all bands and valleys, is 4.16 mₑ. At the edge's own wavevector, the next band lies 0.02 eV lower. Among the states within 0.1 eV of the edge, that vertical distance falls to zero."]}, "run_times": {"this_property": ["r²SCAN single point with band energies, 3 runs (12 atoms, 64 k-points): from 7 s (bands at 1 k-point) to 23 s (bands at 120 k-points) on 4 vCPUs (AMD EPYC), summing to 45 s.", "r²SCAN single point with band energies, 4 runs (12 atoms, 64 k-points): from 12 s (bands at 320 k-points) to 15 s (bands at 235 k-points) on 16 vCPUs (AMD EPYC), summing to 56 s.", "BoltzTraP2, band interpolation and Boltzmann transport (12 atoms, 6 bands, 568 irreducible k-points): 21 s on 4 vCPUs (AMD EPYC).", "Together these used 19 vCPU-minutes."]}}